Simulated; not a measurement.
{"formula": "CsSn2(AsO4)3", "space_group": "R-3c", "property": "Bader charges", "method": {"name": "r²SCAN, with Bader's analysis of the density", "program": "our DFT code", "known_error": "In our tests on over 100 crystals, our DFT code's and VASP's mean charges of an element differed by 0.01 e in the median, and by about 0.3 e at most, in perchlorates, where our DFT code's match a calculation with all the electrons."}, "notes": ["A Bader charge is not an oxidation state: in a salt it's usually smaller, and in an alloy it also counts how the atoms share the space.", "Our own script averages the atoms' charges, and gives any maximum of the density on a bond between two like atoms of a non-metal or metalloid to those atoms.", "The values leave out spin–orbit coupling.", "The remaining notes are on the crystal's structure and ground state.", "The gap in r²SCAN is typically 20 to 30% too narrow, by our tests."], "values": {"mean_charges_e": {"Cs": 0.91, "Sn": 2.75, "As": 2.92, "O": -1.26}, "mean_basin_volumes_Å3": {"Cs": 33.9, "Sn": 9.7, "As": 7.5, "O": 16.5}}, "structure": {"cell": {"a": 8.7, "c": 25.483}, "sites": [["Cs", "6b", 0, 0, 0], ["Sn", "12c", 0, 0, 0.153], ["As", "18e", 0.2766, 0, 0.25], ["O", "36f", 0.0355, 0.1967, 0.8974], ["O", "36f", 0.0856, 0.2199, 0.1991]], "relaxed_in": "r²SCAN", "starting_structure": "a calculated one from the Materials Cloud three-dimensional crystals database, as copied in the data set Massive Atomic Diversity"}, "ground_state": {"method": "r²SCAN", "program": "our DFT code", "energy_above_hull_meV_per_atom": 0, "magnetic_order": "none"}, "run_times": {"this_property": ["Our DFT code, r²SCAN single point with Bader charges (36 atoms, 108 k-points): 17 s on 16 vCPUs (AMD EPYC)."]}}